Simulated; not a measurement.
{"material": "amorphous SiO₂/largely crystalline HfO₂ with an oxide layer of 75% Ce and 25% Sr", "family": "dipole layers between amorphous silica and largely crystalline hafnia", "design": {"dopant": "Sr", "codopant": "Ce", "share": 75}, "added_cations_1e14_per_cm2": {"Ce": 5.44, "Sr": 1.81}, "method": "Learned potentials made this structure. NEP89 quenched the two films, and PET-MAD relaxed them, and then, with every mass set to 25 u, melted the middle of the stack at 5000 K, held it at 3200 K for 4.5 ps, cooled it to 1400 K in 9 ps and then to 100 K, and relaxed it. r²SCAN at 500 eV (PAW, Γ point, dipole correction) then relaxed it for up to 12 steps, towards 0.12 eV/Å. Atoms tagged 0 stayed where the potentials put them, and those tagged 2 moved as one body. The undoped stacks' and crystalline oxides' values were calculated beforehand in the DFT code, with the same PAW files. A threshold shift is the vacuum step of a blank, which is the same stack with a layer of HfO₂, less this stack's.", "check_against_measurements": "This method missed its check: for six elements, differences between mean shifts were 0.32 V off, where 0.25 was allowed and predicting no change gives 0.44. That supports a large change's direction, and not its size. The other quantities are unchecked. No measured shift was compared for Ce. Measured with Sr alone, in other stacks: the most negative of five caps of unknown dose (Kirsch et al., Applied Physics Letters, 2008), whose shifts were 0.25 to 0.6 V in size (Sivasubramani et al., VLSI Symposium 2007).", "limits": "There is no silicon channel, gate metal or fixed charge, and the layer was put at the interface by hand. The potentials have no explicit long-range electrostatics. PET-MAD's energies favour large dipoles more than r²SCAN's do, so it probably exaggerates differences between layers. The slab's free faces can set its gap. The melt's height is fixed by an assumed volume for each oxide, which the added thickness mostly repeats.", "note": "This is one small glass. Its step scatters from glass to glass by 0.6 to 1.2 V, depending on the layer, so only the mean of many is a prediction. A state's shares are as the DFT code divides it among the atoms, and another division would give other shares.", "zero_of_the_shifts": "The blank only adds HfO₂ to HfO₂, which should shift nothing, yet its vacuum step lies 0.26 ± 0.05 V from that of the stack with no layer, for an unknown cause. So the zero of these shifts is unsure by about that much, and those from the blank were mostly more negative than the measured ones.", "threshold_shift_of_all_cells_V": {"mean": -0.599, "standard_error": 0.063, "cells": 122, "mean_from_the_stack_with_no_layer": -0.347}, "r2SCAN": {"vacuum_step_hafnia_less_silica_eV": -0.328, "slab_gap_eV": 1.583, "highest_filled_state_shares": {"Si": 0.0, "O": 0.94, "Hf": 0.05, "Ce": 0.01, "Sr": 0.0}, "lowest_empty_state_shares": {"Si": 0.0, "O": 0.04, "Hf": 0.0, "Ce": 0.96, "Sr": 0.0}, "threshold_shift_V": -0.634, "largest_force_left_eV_per_angstrom": 0.103, "dopants": {"Ce": {"effective_coordination_number": 4.78, "oxygen_bond_angstrom": 2.222, "share_of_its_oxygens_on_Si": 0.37, "share_of_its_oxygens_on_Hf": 0.63}, "Sr": {"effective_coordination_number": 4.29, "oxygen_bond_angstrom": 2.497, "share_of_its_oxygens_on_Si": 0.25, "share_of_its_oxygens_on_Hf": 0.75}}, "Si_O_Si_bridges": 42, "oxygens_on_one_Si": 11, "O_O_bonds": 0}, "structure_from_the_learned_potentials": {"cell_angstrom": [10.5, 10.5, 29.0], "elements": "Si O Si O O Si Si O Si O O O O Si O Si O O O O Si O Si O O Si Si Si O O O O Si O O Si O O O Si O O O Si O Si O O O O O O O Si Si O O O O O O O Si Si Si O Si O O Si O O Hf Hf Hf Hf Hf O O O Hf Hf O Hf Hf O O O O O O Hf O O O O O O Hf Hf O Hf O O O O O O Hf O O O Hf O Hf O Hf Hf O O O O O Hf O Hf O O O O O Hf Hf O Hf Hf O O O O O O O O Ce Ce O O Ce O Sr Ce O Ce O O O Ce O O O O O Sr O O", "tags": "1111001010010000000001011110000101010010101000101011001100011111111100112221222221112211211212121111121211121212221211212212121212211221211121221111111111111111111111", "positions_angstrom": [[6.988, 4.741, 8.892], [5.685, 4.008, 9.572], [0.618, 1.933, 10.992], [9.364, 9.181, 12.904], [0.617, 8.298, 5.553], [5.634, 7.336, 8.234], [5.1, 3.083, 10.792], [6.863, 6.361, 8.684], [0.134, 9.612, 11.993], [8.092, 10.269, 7.63], [0.619, 5.64, 5.689], [5.126, 7.771, 9.696], [3.835, 1.949, 5.063], [0.667, 4.243, 6.519], [4.625, 6.351, 7.408], [8.202, 0.136, 6.035], [4.425, 3.103, 7.305], [7.179, 9.641, 5.223], [0.771, 4.534, 8.118], [8.822, 2.155, 8.264], [4.677, 1.736, 8.143], [4.193, 0.089, 11.85], [8.435, 2.931, 6.897], [2.525, 10.247, 9.677], [3.146, 1.547, 13.753], [0.667, 4.998, 11.576], [3.234, 0.723, 10.776], [1.352, 7.004, 6.149], [7.817, 1.752, 5.912], [5.42, 7.312, 5.062], [9.778, 3.491, 6.197], [1.513, 9.124, 12.584], [3.579, 0.453, 5.706], [2.88, 7.737, 15.922], [2.006, 3.444, 6.086], [6.169, 8.164, 10.904], [9.753, 10.49, 5.555], [1.272, 7.04, 7.783], [4.266, 3.722, 11.944], [5.799, 8.831, 5.628], [5.541, 7.994, 12.349], [2.869, 7.014, 5.601], [0.476, 1.307, 9.493], [7.788, 0.97, 8.678], [6.238, 1.427, 8.467], [0.658, 9.84, 6.051], [8.068, 4.751, 10.104], [2.009, 0.063, 5.496], [9.674, 6.555, 9.234], [0.725, 9.852, 7.66], [8.173, 0.831, 10.246], [6.418, 9.725, 10.555], [3.978, 0.544, 7.284], [3.627, 3.347, 5.909], [8.737, 6.192, 10.536], [0.111, 9.364, 10.327], [5.976, 8.555, 7.221], [4.214, 4.76, 5.31], [7.401, 4.099, 7.42], [9.764, 5.861, 11.764], [7.64, 7.344, 10.968], [4.117, 1.902, 9.736], [5.463, 3.389, 16.372], [0.66, 5.993, 8.87], [6.963, 0.557, 11.314], [1.675, 5.008, 12.802], [0.93, 10.254, 9.23], [6.745, 4.313, 16.216], [4.566, 9.791, 5.145], [4.319, 6.324, 5.805], [7.156, 0.284, 12.895], [1.407, 5.727, 10.282], [6.825, 4.458, 22.407], [9.413, 2.704, 23.505], [4.162, 9.707, 23.498], [2.875, 2.562, 19.758], [9.415, 9.704, 23.503], [8.266, 0.958, 23.931], [5.416, 6.205, 21.922], [2.694, 6.206, 22.118], [1.579, 4.457, 22.409], [10.44, 4.037, 15.826], [1.597, 4.232, 20.276], [1.105, 6.173, 19.589], [9.412, 6.203, 23.504], [5.456, 4.46, 23.881], [9.301, 5.671, 16.07], [1.569, 8.011, 20.323], [0.206, 7.959, 23.871], [1.217, 9.79, 17.924], [10.434, 0.858, 12.053], [1.579, 7.958, 22.401], [6.162, 1.986, 11.319], [8.264, 4.457, 23.933], [1.749, 5.006, 15.454], [0.205, 4.453, 23.879], [6.854, 4.652, 20.334], [9.74, 5.037, 19.516], [2.96, 5.945, 16.875], [0.375, 9.645, 19.69], [1.061, 6.198, 17.645], [6.828, 7.952, 22.403], [4.062, 4.25, 16.381], [2.692, 2.709, 22.121], [3.389, 0.122, 16.244], [1.356, 0.989, 20.323], [9.689, 7.785, 19.399], [0.167, 2.699, 21.923], [6.075, 2.856, 19.704], [7.946, 6.203, 22.111], [8.04, 2.734, 18.971], [5.413, 2.715, 21.922], [6.829, 0.957, 22.403], [2.692, 9.708, 22.11], [8.314, 6.384, 19.852], [5.455, 0.959, 23.87], [1.596, 0.909, 16.662], [5.356, 9.963, 19.801], [8.266, 7.95, 23.931], [6.753, 0.915, 20.261], [7.941, 2.709, 22.116], [3.015, 7.961, 23.928], [9.409, 0.424, 19.049], [4.162, 2.709, 23.508], [6.6, 7.878, 20.277], [1.576, 0.957, 22.404], [7.131, 6.314, 18.301], [3.015, 0.956, 23.929], [6.034, 9.964, 17.853], [0.164, 9.708, 21.917], [5.456, 7.958, 23.874], [4.398, 8.931, 16.746], [7.41, 6.168, 16.252], [3.015, 4.46, 23.938], [4.164, 6.208, 23.507], [5.138, 6.672, 19.155], [5.415, 9.703, 21.915], [4.2, 1.057, 19.8], [5.199, 2.568, 14.972], [3.201, 6.072, 18.937], [0.171, 6.202, 21.924], [7.672, 0.853, 15.578], [0.206, 0.952, 23.877], [7.938, 9.704, 22.121], [4.954, 0.665, 14.019], [7.781, 0.88, 17.633], [0.019, 0.043, 15.633], [9.391, 3.219, 14.353], [10.076, 2.748, 19.405], [5.307, 9.153, 14.951], [3.252, 7.769, 13.236], [9.391, 1.175, 14.286], [1.897, 2.329, 18.083], [7.371, 8.364, 13.891], [2.194, 1.823, 11.341], [9.925, 2.658, 17.187], [4.262, 8.489, 18.946], [2.941, 3.547, 14.096], [6.753, 6.521, 14.382], [0.179, 3.463, 11.175], [4.361, 3.817, 19.477], [8.105, 8.166, 15.85], [5.786, 2.402, 17.65], [0.054, 8.051, 16.379], [1.305, 2.438, 15.235], [5.003, 6.839, 17.116]]}, "structure_after_r2SCAN": {"cell_angstrom": [10.5, 10.5, 29.0], "elements": "Si O Si O O Si Si O Si O O O O Si O Si O O O O Si O Si O O Si Si Si O O O O Si O O Si O O O Si O O O Si O Si O O O O O O O Si Si O O O O O O O Si Si Si O Si O O Si O O Hf Hf Hf Hf Hf O O O Hf Hf O Hf Hf O O O O O O Hf O O O O O O Hf Hf O Hf O O O O O O Hf O O O Hf O Hf O Hf Hf O O O O O Hf O Hf O O O O O Hf Hf O Hf Hf O O O O O O O O Ce Ce O O Ce O Sr Ce O Ce O O O Ce O O O O O Sr O O", "tags": "1111001010010000000001011110000101010010101000101011001100011111111100112221222221112211211212121111121211121212221211212212121212211221211121221111111111111111111111", "positions_angstrom": [[6.994, 4.744, 8.885], [5.688, 4.01, 9.535], [0.665, 1.955, 10.951], [9.429, 9.156, 12.832], [0.617, 8.298, 5.553], [5.634, 7.336, 8.234], [5.107, 3.082, 10.745], [6.863, 6.361, 8.684], [0.169, 9.65, 11.939], [8.092, 10.269, 7.63], [0.619, 5.64, 5.689], [5.106, 7.781, 9.678], [3.835, 1.949, 5.063], [0.667, 4.243, 6.519], [4.625, 6.351, 7.408], [8.202, 0.136, 6.035], [4.425, 3.103, 7.305], [7.179, 9.641, 5.223], [0.771, 4.534, 8.118], [8.822, 2.155, 8.264], [4.677, 1.736, 8.143], [4.269, 0.096, 11.82], [8.435, 2.931, 6.897], [2.556, 10.248, 9.66], [3.262, 1.615, 13.727], [0.697, 5.033, 11.545], [3.261, 0.701, 10.782], [1.352, 7.004, 6.149], [7.817, 1.752, 5.912], [5.42, 7.312, 5.062], [9.778, 3.491, 6.197], [1.576, 9.23, 12.515], [3.579, 0.453, 5.706], [2.929, 7.872, 15.729], [2.006, 3.444, 6.086], [6.153, 8.138, 10.886], [9.753, 10.49, 5.555], [1.272, 7.04, 7.783], [4.277, 3.759, 11.878], [5.799, 8.831, 5.628], [5.502, 7.949, 12.31], [2.869, 7.014, 5.601], [0.531, 1.335, 9.449], [7.788, 0.97, 8.678], [6.238, 1.427, 8.467], [0.658, 9.84, 6.051], [8.072, 4.74, 10.094], [2.009, 0.063, 5.496], [9.658, 6.544, 9.21], [0.725, 9.852, 7.66], [8.184, 0.822, 10.232], [6.455, 9.695, 10.564], [3.978, 0.544, 7.284], [3.627, 3.347, 5.909], [8.737, 6.181, 10.523], [0.133, 9.374, 10.285], [5.976, 8.555, 7.221], [4.214, 4.76, 5.31], [7.401, 4.099, 7.42], [9.778, 5.864, 11.738], [7.631, 7.321, 10.964], [4.123, 1.908, 9.728], [5.539, 3.566, 16.175], [0.65, 5.998, 8.855], [6.964, 0.56, 11.283], [1.72, 5.108, 12.751], [0.962, 10.27, 9.211], [6.883, 4.412, 16.16], [4.566, 9.791, 5.145], [4.319, 6.324, 5.805], [7.228, 0.324, 12.848], [1.421, 5.767, 10.252], [6.784, 4.76, 22.153], [9.372, 3.007, 23.251], [4.121, 10.009, 23.244], [2.846, 2.835, 19.479], [9.374, 10.007, 23.249], [8.225, 1.26, 23.677], [5.375, 6.508, 21.668], [2.654, 6.509, 21.864], [1.538, 4.76, 22.155], [10.513, 4.158, 15.587], [1.574, 4.481, 20.012], [1.148, 6.458, 19.373], [9.371, 6.506, 23.251], [5.415, 4.763, 23.628], [9.455, 5.835, 15.839], [1.555, 8.32, 20.077], [0.165, 8.262, 23.617], [1.197, 10.04, 17.686], [10.432, 0.884, 11.975], [1.538, 8.26, 22.148], [6.178, 1.998, 11.272], [8.224, 4.76, 23.679], [1.834, 5.128, 15.352], [0.164, 4.755, 23.625], [6.726, 4.998, 20.063], [9.73, 5.33, 19.293], [3.009, 6.116, 16.743], [0.357, 9.931, 19.453], [1.096, 6.494, 17.45], [6.787, 8.255, 22.149], [4.159, 4.448, 16.15], [2.651, 3.012, 21.868], [3.481, 0.215, 16.077], [1.325, 1.305, 20.061], [9.655, 8.138, 19.184], [0.126, 3.002, 21.669], [6.028, 3.127, 19.483], [7.905, 6.506, 21.857], [7.982, 3.03, 18.758], [5.372, 3.018, 21.668], [6.788, 1.26, 22.15], [2.651, 10.011, 21.856], [8.35, 6.724, 19.641], [5.414, 1.261, 23.616], [1.693, 1.06, 16.408], [5.291, 10.22, 19.579], [8.225, 8.253, 23.677], [6.72, 1.176, 19.996], [7.9, 3.012, 21.863], [2.974, 8.264, 23.674], [9.4, 0.739, 18.877], [4.122, 3.011, 23.254], [6.598, 8.136, 20.056], [1.535, 1.26, 22.15], [7.195, 6.606, 18.084], [2.974, 1.258, 23.675], [6.032, 10.171, 17.657], [0.123, 10.011, 21.664], [5.415, 8.26, 23.62], [4.482, 9.012, 16.631], [7.576, 6.264, 16.103], [2.974, 4.763, 23.685], [4.123, 6.51, 23.253], [5.194, 6.8, 19.064], [5.374, 10.006, 21.661], [4.169, 1.337, 19.594], [5.312, 2.772, 14.759], [3.199, 6.325, 18.814], [0.13, 6.505, 21.67], [7.645, 1.035, 15.424], [0.165, 1.255, 23.623], [7.897, 10.007, 21.867], [5.048, 0.748, 14.03], [7.733, 1.13, 17.501], [0.099, 0.219, 15.373], [9.457, 3.364, 14.11], [10.035, 3.043, 19.212], [5.432, 9.244, 14.863], [3.239, 7.783, 13.158], [9.34, 1.314, 14.12], [1.973, 2.546, 17.764], [7.412, 8.396, 13.744], [2.224, 1.8, 11.343], [9.931, 2.86, 16.986], [4.294, 8.669, 18.78], [3.057, 3.665, 13.998], [6.833, 6.536, 14.274], [0.251, 3.488, 11.147], [4.339, 4.096, 19.161], [8.189, 8.27, 15.672], [5.735, 2.539, 17.446], [0.166, 8.245, 16.031], [1.352, 2.59, 14.999], [4.995, 6.964, 17.006]]}, "run_times": ["melt and quench of 2 cells with the learned potential PET-MAD, 64 runs (166 atoms): 2,033 to 5,588 s each on 4 vCPUs (AMD EPYC, Intel Xeon).", "r²SCAN relaxation, 128 runs (166 atoms): 487 to 14,001 s each on 16 vCPUs (AMD EPYC, Intel Xeon).", "HSE06 single point, 4 runs (166 atoms): 531 to 1,068 s each on 16 vCPUs (AMD EPYC, Intel Xeon)."]}